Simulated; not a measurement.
{"formula": "Cs2SrYbAs2", "space_group": "P-4m2", "property": "orbital make-up of the electronic states", "method": {"name": "r²SCAN+rVV10, with Löwdin's projections of the states", "program": "our DFT code", "known_error": "In our tests on 61 crystals, our DFT code and VASP agreed within 0.05 eV on a centre and 1 point on a share nine times in ten, but another choice of orbitals often changes a share by 10 to 60% of itself, and typically moves a centre by 0.1 eV, or by 0.3 for an early metal's d and 0.7 for a metal's p."}, "notes": ["Our DFT code projects the states on free atoms' orbitals, made orthogonal by Löwdin's method, and our own script averages over energy, so counts and shares are approximate.", "A shell's centre is the mean energy of the middle 80% of its filled states, over all its element's atoms, and its marks are the means around their 10% and 90% points. Its count includes its share of the bonds, so a formally empty shell has one too.", "Energies are from the valence-band top, and states are counted down to −12 eV, or −17 for Cs 5p, Yb 5d, As 4s and As 4p. A shell may have gaps between its marks, so its centre is a mean and needn't be a level. Weight in a distant band can pull a mark far out, and the centre too.", "The shares of the highest filled and the lowest empty state are means over any states that are degenerate with them. Those within 0.3 eV can differ, since a flatter band nearby can outweigh that state.", "The empty d shell of Sr is projected on for the shares, and not for the counts.", "The empty d shell of Cs isn't projected on, so the other atoms' shares take in part of that weight.", "The d shells of Sr and Yb are wide enough to take in part of the neighbours' states, so their weight in the filled states can be too high.", "These states are calculated without spin–orbit coupling, which would split Cs 5p and Yb 4f, and could mix or swap the make-up of the band edges.", "The remaining notes are on the crystal's structure and ground state.", "r²SCAN binds trivalent Yb too weakly, by about 0.6 eV for each Yb atom beyond its usual error, and divalent YbCl₂ by 0.4, in our tests against measurement.", "r²SCAN puts ytterbium's filled 4f states too high, so the real gap may be much wider than r²SCAN's."], "caution": "Some of these results are doubtful; see the notes after them.", "values": {"filled_shells": {"Cs 5p": {"electrons_per_atom": 5.9, "centre_eV": -10.9, "lower_mark_eV": -11.3, "upper_mark_eV": -10.5}, "Yb 5d": {"electrons_per_atom": 1.5, "centre_eV": null, "lower_mark_eV": null, "upper_mark_eV": -1.9}, "Yb 4f": {"electrons_per_atom": 13.9, "centre_eV": -0.04, "lower_mark_eV": -0.1, "upper_mark_eV": 0.0}, "As 4s": {"electrons_per_atom": 1.6, "centre_eV": -10.26, "lower_mark_eV": -11.1, "upper_mark_eV": -10.1}, "As 4p": {"electrons_per_atom": 4.5, "centre_eV": -2.21, "lower_mark_eV": -3.1, "upper_mark_eV": -1.8}}, "shares_within_0.3_eV_of_the_valence_band_top_percent": {"Yb 4f": 99, "the rest": 1}, "shares_within_0.3_eV_of_the_conduction_band_bottom_percent": {"Yb 5d": 18, "Yb 4f": 12, "Sr 4d": 8, "As 4s": 4, "As 4p": 3, "the rest": 55}, "shares_of_the_highest_filled_state_percent": {"Yb 4f": 98, "As 4p": 1}, "shares_of_the_lowest_empty_state_percent": {"Yb 4f": 37, "Yb 5d": 15, "Sr 4d": 7, "As 4s": 3, "the rest": 39}}, "structure": {"cell": {"a": 5.261, "c": 8.246}, "sites": [["Cs", "2g", 0, 0.5, 0.3763], ["Sr", "1a", 0, 0, 0], ["Yb", "1b", 0.5, 0.5, 0], ["As", "2g", 0, 0.5, 0.8178]], "relaxed_in": "r²SCAN+rVV10", "starting_structure": "a calculated one from the Open Quantum Materials Database"}, "ground_state": {"method": "r²SCAN+rVV10", "program": "our DFT code", "energy_above_hull_meV_per_atom": 30, "magnetic_order": "none"}, "notes_on_the_results": {"notes": ["Part of Yb 5d lies far down, among the s bands, which pull its lower mark down to −10.6 eV, and can pull its centre too, which comes out at −4.04 eV, so neither is given as a value.", "The highest energy at which Cs 5p holds most of the states is −10.59 eV, with no empty range between that and the next filled states.", "The rest of the states lies in shells that aren't named, such as most elements' outer s, or in no orbital, as between the atoms. At the conduction-band bottom it is so large that the named shells are a poor description. Most metals' empty p shells aren't projected on, so their neighbours' counts and shares take in part of that weight.", "The remaining notes are on the crystal's structure and ground state.", "Spin–orbit coupling takes the ground state's density of states at the Fermi level from 0.00 to 6.77 per eV per atom."]}, "run_times": {"this_property": ["Our DFT code, r²SCAN+rVV10 single point with density of states, 2 runs (6 atoms, 245 k-points, 847-point k-mesh for the density of states): 24 to 33 s each on 16 vCPUs (Intel Xeon).", "Of these, the runs added for the analysis of the shells (methods run: r²SCAN+rVV10) used 6.4 vCPU-minutes.", "Of these, the runs added for the analysis of the band edges (methods run: r²SCAN+rVV10) used 8.8 vCPU-minutes.", "A calculation may also rest on runs that weren't added for it."]}}